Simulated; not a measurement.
{"title": "A matched pair for the selective deposition of Mo: MoO₂Cl₂, with no inhibitor, on Ru(10-10) and on HfO₂", "precursor": "MoO₂Cl₂ [dichlorodioxomolybdenum]", "co-reactant": "H₂ [hydrogen]", "series": ["Selective deposition: MoO₂Cl₂ [dichlorodioxomolybdenum], with no inhibitor, on two surfaces. The first is each member in turn, and the second is amorphous HfO₂ with 6.7 OH per nm²"], "method": "Plane-wave PAW DFT, on periodic slabs. Learned potentials quenched any glass and proposed the poses and paths, and r²SCAN+rVV10 refined the lowest, so it gives the structures, bond lengths and charges. The other functionals' energies are single points on those structures, with hybrids only where the slab has a gap. A lower pose or path may exist, and only a few sorts of first reaction were searched.", "known_errors": "Such calculations failed our test of whether they predict a measured selectivity. A kinetic rule, which we fixed beforehand, turned their energies into a call of growth on one surface, on the other, or with no selectivity. It was right for 22 of 50 published cases (44%), where always saying “no selectivity” is right for 25. Of the 25 selective cases it got 6 and had 3 backwards, and it called 9 of the other 25 selective. Where all the functionals agreed it was right for 19 of 38. On 24 further cases it got 11, as does that same guess. This tests the slabs, the energies and that rule together, and says nothing of any one energy's accuracy. The simpler comparisons of rates that are given here weren't tested themselves, and neither they nor the methods' agreement should be read as a forecast of whether or where a film grows. Each surface is one small, ideal patch, which is taken to stay as it is. A rate is that of the most reactive site that was found, however scarce, so a face with few such sites can seem as reactive as one with many. Steps, grain boundaries, dirt, later reactions, the precursor's decomposition in the gas and the growth of nuclei are left out, so a ratio of first steps' rates isn't a film's selectivity. This method's transition states missed our check against measurements: r²SCAN+rVV10 put 18 of 19, mostly of small molecules on silicon and metals, lower against the gas than experiments do, and was off by 0.38 eV on average (76% of their mean size, or 3.7 decades in a rate at 250 °C), and rev-vdW-DF2 by 0.30 eV (59%). A second check judged r²SCAN+rVV10's mean errors by pass marks that we fixed beforehand. Its measurements are mostly of small molecules, and its desorptions mostly of weakly bound ones, near 200 K. The 55 free-energy barriers to desorption from metals were 22% off, mostly too high, which passes, but is no better than guessing one value for all (rev-vdW-DF2 was 30% off, mostly too low, and misses). Without Au and Ag r²SCAN+rVV10's error is 32%, which would miss. The 31 on bare oxides and graphite were 18% off, which passes (rev-vdW-DF2 was 29% off, and misses). The 20 prefactors of desorption were 1.5 decades off, mostly too high, which only just passes, but is no better than guessing one value for all. The 16 free-energy barriers to a first reaction on metals were 26% off, mostly too low, which misses (rev-vdW-DF2 was 26% off, mostly too low, and misses). The 14 free-energy barriers to a layer's decomposition on metals were 51% off, mostly too high, which misses, and is no better than guessing one value for all (rev-vdW-DF2 was 50% off, and misses). The worst was four times too high, in a perfect layer that left its fragments no free site, and 3 more layers gave no value. The 10 chances that a precursor reacts at a collision were 4.2 decades off, too high in 8, which misses, and is no better than guessing one value for all (rev-vdW-DF2 was 4.0 decades off, too high in 8, and misses). About half of those references are our estimates from the dose that saturates a face, whereas the calculation is for its best site. The 12 chances that H₂ or CH₄ reacts at a collision with a metal were 1.6 decades off, too high in 12, which passes (rev-vdW-DF2 was 1.0 decades off, too high in 10, and passes). The 43 full layers' densities were 27% off, which misses. On metals the outcome was right for 42 of 43 molecules that react on heating, and 18 of 27 that leave whole, which misses. Another 5 of its slowest cases hadn't ended. No rate was checked for a precursor of Mo, Ru or Hf, on a native oxide, or for any precursor on a layer.", "definitions": "Energies are electronic ones, in eV, with no zero-point term. A binding energy, a top and a reaction energy count from the surface and the molecule apart, and are negative where they lie lower. A reaction's top is its highest saddle, or what stands in for one, and its products may lie higher still. Its barrier is that top above the whole molecule's bound state, as it's given. No barrier was searched between that state and the gas or a path's start, so the desorption barrier is taken as the binding's size. A reaction's values are those of the site where its path was followed, and its product may lie lower at another. A table of the fastest reaction's rates takes each method's own fastest at each temperature. A star marks what is bound to the surface, and ·H a molecule or ligand that has taken up a hydrogen.", "rates": {"about": "Rates are by transition-state theory, from each named method's energies on r²SCAN+rVV10's structures, with a value for each temperature. The spread is the range of the methods' logarithms. rev-vdW-DF2 and optB88-vdW are close kin, so their agreement shows little. Gases are ideal, with their translation, rigid rotation, symmetry number and spin. Calculated vibrations are r²SCAN+rVV10's harmonic ones, of the whole molecule and of the surface's light atoms that it engages. A small imaginary one counts as real, and any under 50 cm⁻¹ is raised to that. Estimated vibrations come from a rule of ours, which turns a gas's rigid motions into soft vibrations and is fitted to calculated ones, so their prefactors are only typical ones. On 919 calculated states, most of them outside that fit, it misses the free energy's thermal part by 12% on average (about 13-fold in a rate at 280 °C), and by far more with bulky ligands, so it's shifted to match a like calculated state where there is one. Where H₂ meets a precursor's fragment, the estimate for a top or an added product is instead the median of the like calculated ones, which misses those by 7% on average. Every site is taken to cover 0.2 nm², to match the calculated one, to ignore its neighbours and to trap each molecule that strikes it while it's empty. Desorption follows from that by detailed balance. “At once” marks a constant over kT/h, about 10¹³ s⁻¹, where this theory fails and no spread is given. A reaction's rate is how fast an unreacted site is converted for good, if that were its only reaction. A product can fall back until its by-product leaves, or until a further step uses it up, which is assumed to take a second. Only the time that a site spends unreacted is counted, so a rate can exceed that step's. A reaction with no barrier, whose product lies below the bound molecule, is taken straight from the gas, with no wait as that molecule, so its rate is an upper limit. An H atom that splits off an arriving molecule on a metal is assumed not to return. The rate includes the wait for a molecule, so it can't exceed the collisions, and methods that all reach that limit may still differ on the barrier. Tunnelling, other conformers and a weakly bound molecule's free gliding are left out, so the spread isn't the whole error. These are single steps on an ideal face, and not rates of growth.", "celsius": [250, 400, 550], "pressures_Pa": {"precursor": 10, "co-reactant": 100}}, "surfaces": {"Ru(10-10)": {"is": "bare Ru(10-10)", "note": "In r²SCAN+rVV10 this slab is slightly lower with weak magnetic moments, which are probably an artefact of the functional.", "work_function_eV": {"r²SCAN+rVV10": 4.86}}, "HfO₂": {"is": "amorphous HfO₂ with 6.7 OH per nm²", "note": "This is one patch of 1.2 nm² of one glass, whose sites differ from each other and from other patches'.", "slab's_band_edges_from_the_vacuum_eV": {"r²SCAN+rVV10": {"highest_filled": -5.69, "lowest_empty": -1.4}, "HSE06-D3(BJ)": {"highest_filled": -6.39, "lowest_empty": -1.07}}}}, "precursor_on_the_clean_surfaces": {"Ru(10-10)": {"cell": "0.92 nm², 64 atoms before the gas, 3×3 k-points and 540 eV", "whole_molecule": {"held_by": "4 bonds between its Mo and the face's Ru, 4 bonds between its O and the face's Ru and 4 bonds between its Cl and the face's Ru", "shortest_distances_Å": {"its Mo to the face's Ru": 2.55, "its O to the face's Ru": 1.99, "its Cl to the face's Ru": 2.49}, "its_most_stretched_bond": "Mo–Cl, by 15%", "bader_charge_of_the_bound_molecule_e": -1.48, "binding_energy_eV": {"r²SCAN+rVV10": -4.79, "rev-vdW-DF2": -4.43, "optB88-vdW": -4.32, "spread": "0.47 eV (10%)"}, "vibrations": "calculated", "desorption": {"log10_prefactor_per_second_at_400_C": 17.6, "log10_rate_constant_per_second": {"r²SCAN+rVV10": [-27.4, -17.3, -11.0], "rev-vdW-DF2": [-23.9, -14.6, -8.8], "optB88-vdW": [-22.9, -13.8, -8.1], "spread": [4.5, 3.5, 2.9]}}}, "fastest_reaction_by_r²SCAN+rVV10_at_400_C": {"equation": "MoO₂Cl₂ → MoO₂Cl* + Cl*", "doubts": ["Some of these results are doubtful; see the notes after them."], "sort": "scission of its Mo–Cl bond", "bader_charge_of_the_gas's_atoms_at_its_end_e": -1.08, "reaction_energy_eV": {"r²SCAN+rVV10": -4.47, "rev-vdW-DF2": -4.05, "optB88-vdW": -3.96, "spread": "0.51 eV (11%)"}, "vibrations": "calculated", "notes_on_the_results": {"doubts": ["No barrier was found on the path to its product. By r²SCAN+rVV10 at 400 °C its product mostly falls back, so its rate rests on the assumed further step, and would be higher if that is quicker, as when its parts move apart on the metal or one of them desorbs."]}}, "log10_rate_of_the_fastest_reaction_per_site_per_second": {"r²SCAN+rVV10": [-2.9, -2.2, -1.7], "rev-vdW-DF2": [-3.4, -2.6, -2.1], "optB88-vdW": [-3.3, -2.5, -2.0], "spread": [0.5, 0.4, 0.4]}, "other_reactions": [{"equation": "MoO₂Cl₂ → MoOCl₂* + O*", "doubts": ["Some of these results are doubtful; see the notes after them."], "r²SCAN+rVV10": {"reaction_energy_eV": -4.32}, "notes_on_the_results": {"doubts": ["At 400 °C its product mostly falls back.", "One of its bonds parts where no saddle was located, so its saddle is that of another stage.", "Its reaction energy is that of a lower form of the product, to which no way was calculated."]}}]}, "HfO₂": {"cell": "1.19 nm², 105 atoms before the gas, 1×1 k-points and 540 eV", "doubts": ["Some of these results are doubtful; see the notes after them."], "whole_molecule": {"held_by": "2 bonds between its Mo and the face's O, 1 bond between its O and the face's Hf, 1 hydrogen bond between its Cl and the face's H and 1 hydrogen bond between its O and the face's H", "shortest_distances_Å": {"its Mo to the face's O": 2.07, "its O to the face's Hf": 2.21, "its Cl to the face's H": 2.14}, "its_most_stretched_bond": "Mo–Cl, by 9%", "bader_charge_of_the_bound_molecule_e": -0.22, "binding_energy_eV": {"r²SCAN+rVV10": -1.92, "rev-vdW-DF2": -1.5, "optB88-vdW": -1.7, "HSE06-D3(BJ)": -1.88, "ωB97M-V": -1.86, "spread": "0.42 eV (22%)"}, "vibrations": "calculated", "desorption": {"log10_prefactor_per_second_at_400_C": 18.1, "log10_rate_constant_per_second": {"r²SCAN+rVV10": [0.8, 4.7, 7.1], "rev-vdW-DF2": [4.8, 7.8, 9.7], "optB88-vdW": [3.0, 6.4, 8.5], "HSE06-D3(BJ)": [1.3, 5.0, 7.4], "ωB97M-V": [1.4, 5.1, 7.5], "spread": [4.0, 3.1, 2.6]}}}, "fastest_reaction_by_r²SCAN+rVV10_at_400_C": {"equation": "O–H* + MoO₂Cl₂ → O–MoO₂Cl* + HCl", "doubts": ["Some of these results are doubtful; see the notes after them."], "sort": "exchange of its Cl with the face's O–H", "lengths_at_its_top_Å": {"O–H, parting": 1.37, "H–Cl, forming": 1.44, "Mo–O, forming": 1.89}, "barrier_eV": {"r²SCAN+rVV10": 0.59, "rev-vdW-DF2": 0.48, "optB88-vdW": 0.54, "HSE06-D3(BJ)": 0.46, "ωB97M-V": 0.71, "spread": "0.25 eV (42%)"}, "reaction_energy_with_the_by_product_in_the_gas_eV": {"r²SCAN+rVV10": -1.02, "rev-vdW-DF2": -0.77, "optB88-vdW": -0.89, "HSE06-D3(BJ)": -1.1, "ωB97M-V": -1.01, "spread": "0.33 eV (32%)"}, "the_same_with_the_product_settled_to_a_lower_form_which_the_rates_do_not_use_eV": {"r²SCAN+rVV10": -1.22, "rev-vdW-DF2": -0.93, "optB88-vdW": -1.05, "HSE06-D3(BJ)": -1.31, "ωB97M-V": -1.21, "spread": "0.38 eV (31%)"}, "desorption_barrier_of_the_by_product_eV": {"r²SCAN+rVV10": 0.36, "rev-vdW-DF2": 0.33, "optB88-vdW": 0.36, "HSE06-D3(BJ)": 0.38, "ωB97M-V": 0.28, "spread": "0.10 eV (28%)"}, "vibrations": "calculated", "log10_prefactor_per_second_at_400_C": 12.4, "notes_on_the_results": {"doubts": ["An approximate top stands in for its transition state, so its rate is rough.", "Its top is a saddle that a separate search of ours found, and wasn't converged again here."]}}, "log10_rate_of_the_fastest_reaction_per_site_per_second": {"r²SCAN+rVV10": [4.2, 4.2, 4.1], "rev-vdW-DF2": [4.2, 4.2, 4.0], "optB88-vdW": [4.2, 4.2, 4.1], "HSE06-D3(BJ)": [4.2, 4.2, 4.1], "ωB97M-V": [4.2, 4.2, 4.1], "spread": [0.0, 0.0, 0.1]}, "other_reactions": [{"equation": "MoO₂Cl₂ → MoO₂Cl* + Cl*", "doubts": ["Some of these results are doubtful; see the notes after them."], "r²SCAN+rVV10": {"reaction_energy_eV": -1.87}, "notes_on_the_results": {"doubts": ["At 400 °C its product mostly falls back.", "One of its bonds parts where no saddle was located, so its saddle is that of another stage.", "Its saddle is very loose, or another motion's."]}}, {"equation": "O–H* + MoO₂Cl₂ → O–MoOCl₂(OH)*", "doubts": ["Some of these results are doubtful; see the notes after them."], "r²SCAN+rVV10": {"reaction_energy_eV": -1.96}, "notes_on_the_results": {"doubts": ["At 400 °C its product mostly falls back.", "Its reaction energy is that of a lower form of the product, to which no way was calculated."]}}], "notes_on_the_results": {"doubts": ["D3's coefficients for Mo switch near these structures, by a step of about 0.09 eV for each such atom, so HSE06-D3(BJ)'s values are less sure."]}}}, "co_reactant_on_the_clean_surface": {"Ru(10-10)": {"cell": "0.92 nm², 64 atoms before the gas, 3×3 k-points and 510 eV", "doubts": ["Some of these results are doubtful; see the notes after them."], "whole_molecule": {"held_by": "2 bonds between its H and the face's Ru", "shortest_distances_Å": {"its H to the face's Ru": 1.72}, "its_most_stretched_bond": "H–H, by 25%", "bader_charge_of_the_bound_molecule_e": -0.08, "binding_energy_eV": {"r²SCAN+rVV10": -0.73, "rev-vdW-DF2": -0.59, "optB88-vdW": -0.52, "spread": "0.21 eV (29%)"}, "vibrations": "calculated", "desorption": {"log10_prefactor_per_second_at_400_C": 14.4, "log10_rate_constant_per_second": {"r²SCAN+rVV10": [7.9, 9.4, 10.3], "rev-vdW-DF2": [9.3, 10.4, 11.1], "optB88-vdW": [10.0, 11.0, 11.6], "spread": [2.1, 1.6, 1.3]}}}, "fastest_reaction_by_r²SCAN+rVV10_at_400_C": {"equation": "H₂ → H* + H*", "doubts": ["Some of these results are doubtful; see the notes after them."], "sort": "scission of its H–H bond", "bader_charge_of_the_gas's_atoms_at_its_end_e": -0.52, "reaction_energy_eV": {"r²SCAN+rVV10": -1.25, "rev-vdW-DF2": -1.09, "optB88-vdW": -1.02, "spread": "0.23 eV (18%)"}, "vibrations": "calculated", "notes_on_the_results": {"doubts": ["No barrier was found on the path to its product. By r²SCAN+rVV10 at 400 °C its H could return within a second, so its rate holds only if that H is carried off."]}}, "log10_rate_of_the_fastest_reaction_per_site_per_second": {"r²SCAN+rVV10": [6.2, 6.2, 6.1], "rev-vdW-DF2": [6.2, 6.2, 6.1], "optB88-vdW": [6.2, 6.2, 6.1], "spread": [0.0, 0.0, 0.0]}, "notes_on_the_results": {"doubts": ["The bound molecule has a bond far longer than in the gas (H–H, by 25%), so it's only loosely called whole."]}}}, "co_reactant_on_what_the_precursor_leaves_at_250_C": {"HfO₂": {"the_fragment": "It's the product of O–H* + MoO₂Cl₂ → O–MoO₂Cl* + HCl. The fragment is taken as given. By r²SCAN+rVV10 at 250 °C and 10 Pa it forms at 10^4.2 s⁻¹ for each site. That first reaction has doubts of its own. An atom that is called the face's may be the fragment's.", "cell": "1.19 nm², 108 atoms before the gas, 1×1 k-points and 540 eV", "doubts": ["Some of these results are doubtful; see the notes after them."], "whole_molecule": {"held_by": "no bond or hydrogen bond, going by distances", "shortest_distances_Å": {"its H to the face's Hf": 3.26}, "bader_charge_of_the_bound_molecule_e": 0.0, "binding_energy_eV": {"r²SCAN+rVV10": -0.11, "rev-vdW-DF2": -0.09, "optB88-vdW": -0.12, "HSE06-D3(BJ)": -0.13, "ωB97M-V": -0.13, "spread": "0.04 eV (36%)"}, "vibrations": "calculated", "desorption": {"log10_prefactor_per_second_at_400_C": 12.9, "log10_rate_constant_per_second": {"r²SCAN+rVV10": [12.9, 12.9, 12.9], "rev-vdW-DF2": ["at once", 13.1, 13.0], "optB88-vdW": [12.8, 12.9, 12.8], "HSE06-D3(BJ)": [12.7, 12.8, 12.8], "ωB97M-V": [12.7, 12.8, 12.8], "spread": [null, 0.3, 0.2]}}}, "fastest_reaction_by_r²SCAN+rVV10_at_400_C": {"equation": "MoO₂Cl* + H₂ → MoHO₂* + HCl", "sort": "transfer of its hydrogen to the fragment's Cl", "lengths_at_its_top_Å": {"H–H, parting": 0.98, "H–Cl, forming": 1.57, "Mo–H, forming": 1.86}, "barrier_eV": {"r²SCAN+rVV10": 1.25, "rev-vdW-DF2": 1.19, "optB88-vdW": 1.25, "HSE06-D3(BJ)": 1.26, "ωB97M-V": 1.45, "spread": "0.26 eV (21%)"}, "top_eV": {"r²SCAN+rVV10": 1.14, "rev-vdW-DF2": 1.1, "optB88-vdW": 1.13, "HSE06-D3(BJ)": 1.13, "ωB97M-V": 1.32, "spread": "0.22 eV (19%)"}, "reaction_energy_with_the_by_product_in_the_gas_eV": {"r²SCAN+rVV10": 1.45, "rev-vdW-DF2": 1.33, "optB88-vdW": 1.4, "HSE06-D3(BJ)": 1.32, "ωB97M-V": 1.21, "spread": "0.24 eV (17%)"}, "desorption_barrier_of_the_by_product_eV": {"r²SCAN+rVV10": 0.41, "rev-vdW-DF2": 0.37, "optB88-vdW": 0.4, "HSE06-D3(BJ)": 0.39, "ωB97M-V": 0.15, "spread": "0.26 eV (63%)"}, "vibrations": "calculated", "log10_prefactor_per_second_at_400_C": 10.5}, "log10_rate_of_the_fastest_reaction_per_site_per_second": {"r²SCAN+rVV10": [-7.9, -5.2, -3.6], "rev-vdW-DF2": [-7.3, -4.9, -3.4], "optB88-vdW": [-7.6, -5.1, -3.5], "HSE06-D3(BJ)": [-7.6, -5.1, -3.5], "ωB97M-V": [-9.5, -6.6, -4.7], "spread": [2.2, 1.7, 1.3]}, "other_reactions": [{"equation": "MoO₂Cl* + H₂ → MoHOCl(OH)*", "r²SCAN+rVV10": {"top_eV": 1.35, "reaction_energy_eV": 0.51}, "notes_on_the_results": {"doubts": ["At 400 °C its product mostly falls back."]}}], "notes_on_the_results": {"doubts": ["D3's coefficients for Mo switch near these structures, by a step of about 0.09 eV for each such atom, so HSE06-D3(BJ)'s values are less sure."]}}}, "comparison": {"about": "These are calculated steps on ideal slabs, and no forecast of whether or where a film grows, even where the methods agree. A rule that we built on such steps called 22 of 50 published cases of selective deposition rightly (44%), where always saying “no selectivity” gets 25. What follows comes from the same states as the rates above. The precursor's uptake is how often an empty site gains it for at least a second. Where the bound molecule stays that long, every collision is assumed to count, less any that a calculated saddle before that state turns back. Otherwise it's the collisions times the chance of its likeliest reaction that leaves its central atom there. It has a range where a product can fall back or carry that atom off, or where the whole molecule, if it ignored its neighbours, would fill most sites but leaves within a second, as the further step that uses that state up takes a second or no time. Where r²SCAN+rVV10 has a by-product leave within that second, its calculated exit is the further step, and gives no range.", "log10_of_the_precursor's_uptake_on_Ru(10-10)_over_that_on_HfO₂": {"r²SCAN+rVV10": [0.0, 0.0, 0.0], "rev-vdW-DF2": [0.0, 0.0, 0.1], "optB88-vdW": [0.0, 0.0, 0.0], "spread": [0.0, 0.0, 0.1]}, "at_400_C": "By r²SCAN+rVV10, on Ru(10-10) the precursor binds by 4.8 eV and stays, and is assumed to be taken up at every collision, which is an upper limit, as any barrier on its way in is left out. On HfO₂ the precursor is taken up by reacting (O–H* + MoO₂Cl₂ → O–MoO₂Cl* + HCl), at very roughly 10^4 s⁻¹. On HfO₂ the top is approximate, so the rate is rough. Its calculated uptake is within tenfold on the two by all 3 methods. It's over 1 s⁻¹ on both by all 3 methods."}}